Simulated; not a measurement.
{"formula": "La2YCo9", "space_group": "R-3m", "property": "magnetic moments under pressure", "method": {"name": "r²SCAN, from cells of slightly less and more volume with the shape and atoms relaxed, at 0 K", "program": "dft", "known_error": "In our tests of r²SCAN on three strongly magnetic metals, the net moment's fall with pressure was within 12% of the measured one in two of them, but three times too small in YFe₂, and in 29 crystals whose d ln m/d ln V was 1 or more, another meta-GGA found no magnetic order in half, and typically differed by a factor of two in the rest."}, "notes": ["The remaining notes are on the crystal's structure and ground state.", "r²SCAN puts the magnetic metals Cr, Fe and Co too low in energy beside many of their compounds, so one that has been made can seem unstable, most of all where that element is among its competing phases.", "r²SCAN can give a metal moments that are too large, or that the real one lacks, and can choose the wrong order."], "caution": "Some of these results are doubtful; see the notes after them.", "values": {"log_moment_slope_with_log_volume": 0.86, "hydrostatic_bulk_modulus_GPa": 109}, "structure": {"cell": {"a": 5.101, "c": 24.658}, "sites": [["La", "6c", 0, 0, 0.1429], ["Y", "3a", 0, 0, 0], ["Co", "3b", 0, 0, 0.5], ["Co", "6c", 0, 0, 0.3261], ["Co", "18h", 0.1562, 0.8438, 0.41]], "relaxed_in": "r²SCAN", "starting_structure": "a calculated one from the Alexandria database"}, "ground_state": {"method": "r²SCAN", "program": "dft", "energy_above_hull_meV_per_atom": 86, "magnetic_order": "ferromagnetic"}, "notes_on_the_results": {"notes": ["With 2% less and more volume (steps of 0.02 in ln V), and the shape and atoms relaxed, in the same magnetic order, the pressure changes by +2.29 and −2.08 GPa, which is a bulk modulus of 109 GPa. Each 1% of volume changes a by 0.35% and c by 0.30%.", "The integral of the spin density's size, which is 1.56 μB per atom, changes by −1.72% when squeezed and by +1.73% when stretched, so d ln m/d ln V is 0.86. The net moment changes by −0.126 and +0.149 μB per formula unit.", "In this method a strain lowers the structure's energy, so it is mechanically unstable, and these results are for it with its symmetry kept."]}, "run_times": {"this_property": ["r²SCAN relaxation in a fixed cell, 5 runs (12 atoms, 500 k-points, spin-polarised): from 20 s (4 steps) to 46 s (3 steps) on 16 vCPUs, summing to 2.3 min."]}}